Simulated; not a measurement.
{"formula": "NaCuCo2Cl6", "space_group": "C2/c", "property": "a calculation that gave no result", "of": {"calculation": "magnetocrystalline anisotropy", "settings": {"functional": "r2SCAN", "self-consistent": false}}, "method": {"name": "magnetocrystalline anisotropy, for the crystal as relaxed in r²SCAN+U+rVV10 (U = 2.3 eV on Co)", "program": "dft"}, "notes": ["The remaining notes are on the crystal's structure and ground state.", "r²SCAN binds monovalent Cu in halides too weakly against divalent Cu and the metal, by 0.3 to 0.5 eV for each Cu atom in our tests against measurement. So it makes the real CuCl, CuBr and CuI unstable, and halides with less Cu too stable.", "In our tests on five chlorides and bromides, the gap in r²SCAN with a U was up to 1.5 eV too narrow.", "r²SCAN+U+rVV10 can choose the wrong magnetic order, or give one to a crystal that really has none."], "structure": {"cell": {"a": 12.601, "b": 11.632, "c": 6.755, "beta": 109.56}, "sites": [["Na", "4e", 0, 0.1128, 0.25], ["Cu", "4e", 0, 0.7853, 0.25], ["Co", "8f", 0.1862, 0.422, 0.224], ["Cl", "8f", 0.1227, 0.2502, 0.0698], ["Cl", "8f", 0.1226, 0.0734, 0.6565], ["Cl", "8f", 0.1253, 0.422, 0.5101]], "relaxed_in": "r²SCAN+U+rVV10 (U = 2.3 eV on Co)", "starting_structure": "a calculated one from the Alexandria database"}, "ground_state": {"method": "r²SCAN+U+rVV10", "program": "dft", "energy_above_hull_meV_per_atom": 71, "magnetic_order": "antiferromagnetic"}, "notes_on_the_results": {"notes": ["The anisotropy is not settled, since the spins' response to spin–orbit coupling comes out unstable. An unstable response may be the method's fault, or the calculated collinear order may be no minimum."]}, "run_times": {"this_calculation": ["r²SCAN single point with force-theorem magnetic anisotropy, stopped by an error, 3 runs (20 atoms, 24 k-points, spin-polarised): 2.4 to 5.1 min each on 16 vCPUs (Intel Xeon), summing to 12 min."]}}